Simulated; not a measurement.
{"formula": "AgIr(SO4)2", "space_group": "C2/m", "property": "relaxed structure and formation energy", "method": {"name": "r²SCAN", "program": "dft", "known_error": "On oxides and halides in our tests, it missed measured formation enthalpies by 0.07 eV per atom and volumes by 1% on average. Its competing phases and elements may have used one too. Put on one zero, their energies agreed within 0.13 meV per atom in nine of ten, but about one magnetic run in fifty ended in another state."}, "notes": ["The values with spin–orbit coupling rest on a further run, with no atom moved. All the others leave it out.", "The hull is built from a list of measured and predicted phases of these elements, in the same method. Most of those were relaxed by a learned potential and then loosely by DFT, which in a few left the potential's cell as it was.", "In our tests the cohesive energies of 22 transition metals missed by 0.4 eV per atom on average, and a compound carries its elements' errors in proportion.", "A label such as O1 counts that element's sites, in the structure's order.", "Through its 6 O, Ag shares edges with 2 Ir, and corners with 6 S. Through its 6 O, Ir shares edges with 2 Ag, and corners with 6 S. Through its 4 O, S shares corners with 3 Ag and 3 Ir.", "The formation energy is relative to fcc Ag, fcc Ir, orthorhombic S₈ and O₂ molecules.", "Our list of phases has no other structure of this formula, so none was compared.", "r²SCAN puts Cu's and Ag's filled d levels too high, so such a compound's gap is typically 0.8 to 1.5 eV too narrow, and can close."], "caution": "Some of these results are doubtful; see the notes after them.", "structure": {"cell": {"a": 7.971, "b": 5.164, "c": 7.334, "beta": 93.21}, "sites": [["Ag", "2a", 0, 0, 0], ["Ir", "2c", 0, 0, 0.5], ["S", "4i", 0.3666, 0, 0.7143], ["O", "4i", 0.2544, 0, 0.5464], ["O", "4i", 0.2884, 0, 0.8865], ["O", "8j", 0.0209, 0.2643, 0.2932]], "relaxed_in": "r²SCAN", "before_relaxation": {"source": "a calculated one, made by putting other elements into a structure from the Materials Project or the Crystallography Open Database and relaxing it with the learned potential PET-OMat", "space_group": "C2/m", "cell": {"a": 8.206, "b": 5.186, "c": 7.494, "beta": 91.2}, "sites": [["Ag", "2a", 0, 0, 0], ["Ir", "2c", 0, 0, 0.5], ["S", "4i", 0.3548, 0, 0.711], ["O", "4i", 0.2481, 0, 0.5474], ["O", "4i", 0.275, 0, 0.8817], ["O", "8j", 0.0344, 0.2634, 0.2964]]}}, "values": {"formation_energy_eV_per_atom": -1.077, "energy_above_hull_meV_per_atom": 0, "cohesive_energy_eV_per_atom": 4.3, "band_gap_eV": 2.18, "gap_is_direct": false, "least_direct_gap_eV": 2.2, "density_g_per_cm3": 5.42, "volume_Å3_per_atom": 12.56, "magnetic_order": "none", "formation_energy_with_spin_orbit_eV_per_atom": -1.084, "band_gap_with_spin_orbit_eV": 2.17, "least_direct_gap_with_spin_orbit_eV": 2.19, "dimensions_of_bonding": 3, "is_polar": false, "nearest_neighbours_Å": {"S–O": 1.44, "Ir–O": 2.04, "Ag–O": 2.49}, "neighbours": {"Ag": "6 O (2 at 2.49 and 4 at 2.54 Å)", "Ir": "6 O (2 at 2.04 and 4 at 2.05 Å) [IrO₆ octahedron, angles 83 to 97°]", "S": "4 O (1 at 1.44, 1 at 1.48 and 2 at 1.51 Å)", "O1": "1 S at 1.48 Å and 1 Ir at 2.04 Å (S–O–Ir 133°)", "O2": "1 S at 1.44 Å and 1 Ag at 2.49 Å (S–O–Ag 138°)", "O3": "1 S at 1.51 Å, 1 Ir at 2.05 Å (S–O–Ir 129°) and 1 Ag at 2.54 Å"}, "shortest_distances_of_other_pairs_Å": {"Ag–Ir": 3.67}, "lowest_mixture_of_other_formulas": [{"formula": "Ag2S2O7", "space_group": "P-1", "share_of_atoms": 0.458, "formation_energy_eV_per_atom": -1.082, "structure_is_from": "the Materials Project"}, {"formula": "Ir2(SO4)3", "space_group": "R-3", "share_of_atoms": 0.453, "formation_energy_eV_per_atom": -1.094, "structure_is_by_analogy": true}, {"formula": "IrO2", "space_group": "P4_2/mnm", "share_of_atoms": 0.083, "formation_energy_eV_per_atom": -0.949, "structure_is_from": "the Materials Project"}, {"formula": "Ir2S3", "space_group": "Pbcn", "share_of_atoms": 0.006, "formation_energy_eV_per_atom": -0.505, "structure_is_from": "the Materials Project"}], "energy_above_that_mixture_meV_per_atom": -4}, "notes_on_the_results": {"notes": ["A learned potential took the relaxation's first steps, and DFT finished it. Its relaxation looked for no distortion of lower symmetry, except any that an order of spins or orbitals brings. A separate calculation of its harmonic phonons, in the same method, gave an imaginary mode. That may mean that the crystal would distort at 0 K. These values are for the structure as given.", "No moments survive from a start with parallel spins.", "The band gap is indirect, from the zone-boundary point k = (0.5, 0.5, 0) to the zone-boundary point k = (0.5, 0.5, −0.5). The least direct gap lies at the zone-boundary point k = (0.5, 0.5, 0). Here k is in the reciprocal axes of the conventional cell."]}, "run_times": {"relaxation_and_ground_state": ["r²SCAN single point, 3 runs (12 atoms): from 5 s (48 k-points) to 15 s (288 k-points) on 4 vCPUs (AMD EPYC), summing to 30 s.", "r²SCAN relaxation (12 atoms, 60 k-points, 8 steps): 14 s on 4 vCPUs (AMD EPYC).", "r²SCAN single point with band energies (12 atoms, 64 k-points, bands at 126 k-points): 7 s on 16 vCPUs (AMD EPYC).", "r²SCAN single point with band energies (12 atoms, 64 k-points, bands at 44 k-points): 9 s on 4 vCPUs (AMD EPYC).", "r²SCAN+SOC single point with band energies (12 atoms, 48 k-points, bands at 12 k-points): 4 s on 16 vCPUs (AMD EPYC).", "Together these used 6.5 vCPU-minutes."]}}